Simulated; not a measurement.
{"material": "amorphous In₈₂Si₁₈ oxide", "family": "amorphous oxide semiconductors", "design": {"base": "In", "second": "Si", "second_percent": 18, "third": null, "third_percent": 0, "fourth": null, "fourth_percent": 0}, "nominal_atomic_percent": {"In": 31.66, "O": 61.39, "Si": 6.95}, "method": "One cell of this glass, which learned potentials quenched from the melt and DFT then relaxed. One cell's values scatter about the glass's. Springs kept the hot anions from pairing. So fast a quench leaves more disorder than a real glass has, and the composition may really crystallise or unmix. VASP then calculated the cells in r²SCAN+rVV10 at one k-point, without spin. A cell counts as relaxed if no force is over 0.15 eV/Å. A learned potential proposes how the ions follow a strain or a field, and directions in which it slides are pinned. That can leave one cell's modulus a fifth too high. The moduli are Voigt's averages, an upper bound. Neighbours are counted within 1.32 times the cation's usual distance to its three nearest anions, and their means are over the cations. The mean bond length averages each kind of bond's median. The formation energy is from the elements' crystals and molecules, whose runs had their own cutoff and k-meshes, with no correction. The electrons' responses are plain r²SCAN's. ε∞ is from our DFT code, by perturbation theory on a 3×3×3 mesh, with the cells as VASP had relaxed them. The ions' part of κ is VASP's, with Born charges from a finite field at one k-point. The spectrum is VASP's, of independent electrons on a 3×3×3 mesh, with the empty bands raised by HSE06's shift. Tauc's line is fitted where α is 30,000 to 200,000 per cm, and no gap is given where it ends well below the cells' lowest transitions. The index is at 633 nm, from our DFT code's ε∞, with that spectrum's dispersion.", "check_against_measurements": {"summary": "Against measurements on dense films and bulk glasses of oxides and oxynitrides, this method's mean error, and its root-mean-square error in a change, were: density 1% low and 5% (45 cases); Young's modulus 18% low and 21% (29 cases); index 1% high and 3% (34 cases); dielectric constant κ 3% low and 37% (76 cases); Tauc gap 13% low and 23% (31 cases, and 1 with no value). Over amorphous materials of all sorts, they were 1% high and 2% for 50 bond lengths, and 1% high and 13% for 53 coordination numbers. No formation energy or thermal conductivity was compared. Those cases had ε∞ from VASP's finite field at one k-point, so the index and κ with our DFT code's ε∞ haven't been compared with measurements.", "properties": {"density": {"bar": "met", "least_change_taken_as_resolved": "12%"}, "Young's modulus": {"bar": "missed, with an error in a change of 21% (23% among films), against a bar of 11% and 64% for predicting no change", "least_change_taken_as_resolved": "26%"}, "refractive index": {"bar": "missed, with an error in a change of 4.1% among films, against a bar of 3.5% and 19% for predicting no change", "least_change_taken_as_resolved": "7%"}, "dielectric constant κ": {"bar": "missed, with an error in a change of 37% (45% among films), against a bar of 15% and 90% for predicting no change", "least_change_taken_as_resolved": "57%"}, "mean bond length": {"bar": "missed, with an error in a change of 2.7% among films, against a bar of 2% and 22% for predicting no change", "least_change_taken_as_resolved": "4%"}, "mean coordination number": {"bar": "missed, with an error in a change of 13% (15% among films), against a bar of 10% and 69% for predicting no change", "least_change_taken_as_resolved": "17%"}}}, "atoms_in_the_cell": {"In": 32, "O": 62, "Si": 7}, "density_g_per_cm3": 6.154, "youngs_modulus_gpa": 96.574, "mean_coordination": 5.359, "mean_bond_length_angstrom": 2.097, "formation_energy_ev_per_atom": -2.031, "static_dielectric_constant": 14.262, "refractive_index": 2.045, "bulk_modulus_gpa": 109.019, "shear_modulus_gpa": 35.706, "electronic_dielectric_constant": 3.994, "hse06_gap_between_levels_at_gamma_ev": 2.567, "failures": [], "structure_from_the_learned_potential": {"cubic_cell_side_angstrom": 10.967, "positions_angstrom": {"In": [[10.955, 5.501, 5.264], [7.927, 1.428, 9.076], [4.101, 2.124, 4.505], [1.964, 10.014, 7.924], [4.636, 7.38, 1.05], [0.286, 1.703, 9.116], [9.189, 1.062, 1.055], [6.717, 9.15, 7.212], [2.984, 5.151, 6.231], [3.261, 1.389, 10.791], [9.407, 9.577, 9.903], [4.501, 8.016, 4.505], [8.584, 3.112, 4.226], [4.16, 6.9, 8.751], [9.791, 4.553, 10.153], [6.391, 2.729, 6.761], [4.986, 4.963, 3.18], [7.016, 10.814, 4.406], [4.043, 10.342, 2.349], [9.441, 8.02, 6.46], [10.084, 0.152, 6.377], [2.463, 4.473, 10.158], [9.866, 8.711, 2.674], [1.798, 6.36, 1.6], [0.897, 6.886, 8.747], [5.645, 10.074, 10.392], [7.454, 6.643, 9.041], [7.788, 5.386, 1.508], [1.42, 9.532, 0.335], [6.157, 2.273, 1.904], [0.931, 0.725, 3.102], [1.22, 8.547, 4.728]], "O": [[0.845, 8.134, 1.929], [0.648, 5.579, 10.358], [1.841, 6.561, 5.198], [3.163, 6.387, 10.856], [8.159, 7.39, 2.382], [8.438, 4.798, 8.488], [5.877, 9.333, 5.366], [10.388, 4.203, 3.657], [8.012, 1.591, 2.595], [6.331, 0.214, 7.665], [10.198, 10.197, 0.9], [4.487, 1.836, 6.709], [5.548, 8.678, 2.705], [9.288, 4.364, 5.913], [0.226, 8.551, 9.853], [4.374, 3.033, 2.572], [5.943, 6.463, 4.44], [10.864, 2.142, 2.048], [6.811, 3.532, 0.264], [1.635, 0.041, 9.733], [9.674, 4.318, 1.258], [4.252, 3.383, 10.425], [4.215, 4.121, 5.014], [4.68, 6.622, 6.617], [9.49, 2.257, 10.327], [1.094, 1.277, 7.103], [5.05, 0.668, 0.833], [6.582, 4.645, 6.335], [1.387, 4.392, 1.872], [10.577, 6.469, 7.199], [5.702, 5.39, 9.4], [7.305, 7.076, 6.722], [5.179, 0.597, 3.596], [4.366, 0.458, 9.22], [0.423, 9.398, 6.585], [5.777, 5.786, 1.41], [10.653, 3.608, 8.259], [7.712, 10.902, 10.479], [8.488, 9.887, 5.898], [8.472, 8.479, 8.42], [2.672, 5.382, 8.256], [2.53, 8.101, 8.402], [7.186, 1.809, 5.089], [5.731, 8.327, 8.959], [2.993, 9.327, 3.98], [9.779, 0.218, 8.485], [2.245, 0.25, 1.571], [1.654, 2.621, 10.366], [3.714, 9.188, 0.499], [2.066, 1.61, 4.62], [3.55, 6.631, 2.807], [6.273, 2.766, 8.866], [10.509, 1.792, 5.117], [10.917, 10.114, 3.893], [3.742, 10.312, 6.947], [7.915, 9.84, 2.724], [7.123, 4.127, 3.093], [10.259, 7.495, 4.521], [8.56, 6.228, 10.711], [1.302, 3.801, 5.918], [8.507, 2.393, 7.325], [6.676, 8.56, 0.512]], "Si": [[5.769, 3.839, 10.007], [9.25, 3.861, 7.445], [10.896, 3.787, 2.176], [1.021, 2.228, 5.757], [6.166, 6.115, 6.011], [7.076, 8.584, 2.089], [4.676, 0.465, 7.608]]}}, "structure_relaxed_by_dft": {"cubic_cell_side_angstrom": 10.948, "positions_angstrom": {"In": [[10.946, 5.498, 5.253], [7.918, 1.431, 9.064], [4.097, 2.121, 4.487], [1.953, 9.997, 7.917], [4.628, 7.365, 1.043], [0.286, 1.699, 9.108], [9.165, 1.055, 1.06], [6.693, 9.134, 7.187], [2.99, 5.143, 6.222], [3.253, 1.392, 10.787], [9.386, 9.553, 9.894], [4.473, 8.0, 4.494], [8.574, 3.105, 4.23], [4.15, 6.884, 8.74], [9.779, 4.548, 10.143], [6.363, 2.729, 6.752], [4.974, 4.95, 3.168], [7.007, 10.796, 4.39], [4.043, 10.328, 2.336], [9.419, 8.0, 6.454], [10.049, 0.149, 6.367], [2.458, 4.463, 10.146], [9.848, 8.686, 2.672], [1.783, 6.345, 1.585], [0.899, 6.873, 8.732], [5.635, 10.06, 10.364], [7.439, 6.643, 9.038], [7.776, 5.372, 1.509], [1.414, 9.521, 0.34], [6.153, 2.261, 1.914], [0.929, 0.717, 3.102], [1.214, 8.541, 4.727]], "O": [[0.837, 8.116, 1.924], [0.651, 5.581, 10.359], [1.859, 6.567, 5.194], [3.158, 6.388, 10.818], [8.14, 7.366, 2.379], [8.416, 4.8, 8.478], [5.856, 9.312, 5.341], [10.39, 4.194, 3.656], [8.008, 1.571, 2.621], [6.311, 0.215, 7.657], [10.188, 10.174, 0.906], [4.459, 1.833, 6.692], [5.533, 8.665, 2.691], [9.279, 4.364, 5.898], [0.235, 8.542, 9.828], [4.352, 3.025, 2.551], [5.928, 6.456, 4.417], [10.842, 2.13, 2.045], [6.825, 3.519, 0.265], [1.623, 0.046, 9.724], [9.662, 4.313, 1.264], [4.247, 3.38, 10.426], [4.222, 4.113, 5.008], [4.688, 6.609, 6.61], [9.474, 2.257, 10.316], [1.102, 1.278, 7.098], [5.054, 0.669, 0.824], [6.595, 4.635, 6.306], [1.405, 4.37, 1.862], [10.563, 6.448, 7.187], [5.696, 5.382, 9.388], [7.308, 7.068, 6.695], [5.179, 0.602, 3.579], [4.332, 0.454, 9.2], [0.406, 9.378, 6.578], [5.763, 5.765, 1.393], [10.635, 3.606, 8.25], [7.696, 10.883, 10.469], [8.458, 9.866, 5.876], [8.455, 8.466, 8.407], [2.678, 5.352, 8.245], [2.529, 8.08, 8.358], [7.156, 1.807, 5.086], [5.719, 8.313, 8.94], [2.975, 9.327, 3.959], [9.752, 0.218, 8.475], [2.243, 0.256, 1.568], [1.643, 2.621, 10.36], [3.704, 9.174, 0.484], [2.066, 1.609, 4.611], [3.535, 6.618, 2.796], [6.253, 2.756, 8.854], [10.487, 1.79, 5.113], [10.881, 10.097, 3.894], [3.734, 10.272, 6.925], [7.908, 9.82, 2.709], [7.108, 4.108, 3.09], [10.237, 7.474, 4.511], [8.558, 6.232, 10.7], [1.308, 3.803, 5.903], [8.487, 2.398, 7.31], [6.671, 8.536, 0.495]], "Si": [[5.764, 3.833, 10.0], [9.232, 3.867, 7.432], [10.888, 3.773, 2.173], [1.023, 2.226, 5.75], [6.17, 6.107, 5.986], [7.063, 8.565, 2.077], [4.651, 0.459, 7.589]]}}, "run_times": ["r²SCAN response to a field in our DFT code, 4 runs (101 atoms): 27 to 35 s each on one H100."]}